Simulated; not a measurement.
{"formula": "La2Au4Zn3In", "space_group": "P-4m2", "property": "relaxed structure and formation energy", "method": {"name": "r²SCAN", "program": "our DFT code", "known_error": "On alloys and other crystals with few anions or none in our tests, it missed measured formation enthalpies by 0.05 eV per atom and volumes by 1.5% on average. Its competing phases and elements may have used any of our builds. Put on one zero, their energies agreed within 0.13 meV per atom in nine of ten, but about one magnetic run in fifty ended in another state."}, "notes": ["The values with spin–orbit coupling rest on a further run, with no atom moved. All the others leave it out. In our tests on six compounds, our DFT code and VASP differed by 0.01 eV per atom on average in the coupling's effect on the formation energy.", "The hull is built from a list of measured and predicted phases of these elements, in the same method. Most of those were relaxed by a learned potential and then loosely by DFT, which in a few left the potential's cell as it was.", "In our tests the cohesive energies of 22 transition metals missed by 0.4 eV per atom on average, and a compound carries its elements' errors in proportion.", "The states at the Fermi level are averaged over about 0.1 eV.", "A label such as Au1 counts that element's sites, in the structure's order.", "The formation energy is relative to double hcp La, fcc Au, hcp Zn and tetragonal In.", "Our list of phases has no other structure of this formula, so none was compared."], "structure": {"cell": {"a": 4.504, "c": 10.624}, "sites": [["La", "2g", 0, 0.5, 0.2411], ["Au", "1a", 0, 0, 0], ["Au", "1b", 0.5, 0.5, 0], ["Au", "2g", 0, 0.5, 0.6435], ["Zn", "1c", 0.5, 0.5, 0.5], ["Zn", "2g", 0, 0.5, 0.8793], ["In", "1d", 0, 0, 0.5]], "relaxed_in": "r²SCAN", "before_relaxation": {"source": "a calculated one from the Alexandria database", "space_group": "P-4m2", "cell": {"a": 4.332, "c": 11.721}, "sites": [["La", "2g", 0, 0.5, 0.2394], ["Au", "1a", 0, 0, 0], ["Au", "1b", 0.5, 0.5, 0], ["Au", "2g", 0, 0.5, 0.6525], ["Zn", "1c", 0.5, 0.5, 0.5], ["Zn", "2g", 0, 0.5, 0.8712], ["In", "1d", 0, 0, 0.5]]}}, "values": {"formation_energy_eV_per_atom": -0.628, "energy_above_hull_meV_per_atom": 20, "cohesive_energy_eV_per_atom": 3.46, "band_gap_eV": 0.0, "states_at_fermi_level_per_eV_per_atom": 0.69, "unenhanced_sommerfeld_coefficient_mJ_per_K2_per_mol_of_atoms": 1.63, "density_g_per_cm3": 10.61, "volume_Å3_per_atom": 21.55, "magnetic_order": "none", "formation_energy_with_spin_orbit_eV_per_atom": -0.648, "band_gap_with_spin_orbit_eV": 0.0, "states_at_fermi_level_with_spin_orbit_per_eV_per_atom": 0.68, "dimensions_of_bonding": 3, "is_polar": false, "nearest_neighbours_Å": {"Au–Zn": 2.51, "Au–In": 2.72, "La–Au": 3.41}, "neighbours": {"La": "8 Au at 3.41 Å, 6 Zn (4 at 3.43 and 2 at 3.55 Å) and 2 In at 3.55 Å", "Au1 and Au2": "4 Zn at 2.59 Å, 4 Au at 3.18 Å and 4 La at 3.41 Å [distorted cuboctahedron]", "Au3": "3 Zn (1 at 2.51 and 2 at 2.72 Å), 2 In at 2.72 Å and 4 La at 3.41 Å", "Zn1": "4 Au at 2.72 Å, 4 In at 3.18 Å and 4 La at 3.55 Å [distorted cuboctahedron]", "Zn2": "5 Au (1 at 2.51 and 4 at 2.59 Å) and 4 La at 3.43 Å", "In": "4 Au at 2.72 Å, 4 Zn at 3.18 Å and 4 La at 3.55 Å [distorted cuboctahedron]"}, "lowest_mixture_of_other_formulas": [{"formula": "La2Au6Zn3", "space_group": "R-3c", "share_of_atoms": 0.489, "formation_energy_eV_per_atom": -0.661, "structure_is_by_analogy": true}, {"formula": "LaAuIn", "space_group": "P-62m", "share_of_atoms": 0.256, "formation_energy_eV_per_atom": -0.866, "structure_is_from": "the Materials Project"}, {"formula": "LaAu2Zn9", "space_group": "I4_1/amd", "share_of_atoms": 0.222, "formation_energy_eV_per_atom": -0.356, "structure_is_from": "Alexandria"}, {"formula": "La2Au3In4", "space_group": "P-62m", "share_of_atoms": 0.033, "formation_energy_eV_per_atom": -0.724, "structure_is_by_analogy": true}], "energy_above_that_mixture_meV_per_atom": 20}, "notes_on_the_results": {"notes": ["DFT reaches this structure both by itself and after a learned potential has taken the relaxation's first steps. No distortion of lower symmetry was looked for, except any that an order of spins or orbitals brings, so the crystal may be unstable against one.", "No lower state came from starting with parallel or opposed spins."]}, "run_times": {"relaxation_and_ground_state": ["The learned potential PET-MAD, first guess at the structure, which DFT may not use (10 atoms): 14 s on 4 vCPUs (Intel Xeon).", "Our DFT code, r²SCAN single point, 10 runs: from 13 s (10 atoms, 144 k-points, light settings) to 66 s (20 atoms, 72 k-points, spin-polarised, light settings) on 4 vCPUs (AMD EPYC), summing to 4.8 min.", "Our DFT code, r²SCAN single point, 2 runs (20 atoms, 72 k-points, spin-polarised, light settings): 23 to 25 s each on 16 vCPUs (AMD EPYC).", "Our DFT code, r²SCAN relaxation, 2 runs (10 atoms, 196 k-points): 15 s (5 steps) and 25 s (8 steps) on 16 vCPUs (AMD EPYC).", "Our DFT code, r²SCAN relaxation (10 atoms, 100 k-points, 4 steps): 23 s on 4 vCPUs (AMD EPYC).", "Our DFT code, r²SCAN single point with band energies (10 atoms, 196 k-points, bands at 121 k-points): 13 s on 16 vCPUs (AMD EPYC).", "Our DFT code, r²SCAN single point with density of states (10 atoms, 147 k-points, 1,176-point k-mesh for the density of states): 15 s on 16 vCPUs (AMD EPYC).", "Our DFT code, r²SCAN+SOC single point with density of states (10 atoms, 147 k-points, 1,176-point k-mesh for the density of states): 50 s on 16 vCPUs (AMD EPYC).", "Together these used 66 vCPU-minutes."]}}